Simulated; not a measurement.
{"formula": "Ac2MgGeO6", "space_group": "P4/mmm", "property": "spin–orbit splittings at the band edges", "method": {"name": "r²SCAN with spin–orbit coupling", "program": "dft", "known_error": "In our tests on 11 semiconductors with no atom heavier than tellurium, r²SCAN's split-off energies were typically 5% under the measured ones (in Carrier and Wei, arXiv:cond-mat/0403409), while its gaps are usually too narrow, and its spin splittings have had only one test against measurement (Sakano et al., arXiv:1205.3005)."}, "notes": ["The bands, and so the gap, were made self-consistent with spin–orbit coupling, with no atom moved.", "The crystal has an inversion, which with time reversal keeps every level twofold, so no band's spins are split.", "The remaining notes are on the crystal's structure and ground state.", "The gap in r²SCAN is typically 20 to 30% too narrow, by our tests."], "caution": "The crystal's structure or ground state is in some doubt; see the notes after the results.", "structure": {"cell": {"a": 5.556, "c": 3.98}, "sites": [["Mg", "1a", 0, 0, 0], ["Ac", "2e", 0, 0.5, 0.5], ["Ge", "1c", 0.5, 0.5, 0], ["O", "1b", 0, 0, 0.5], ["O", "1d", 0.5, 0.5, 0.5], ["O", "4j", 0.2638, 0.2638, 0]], "relaxed_in": "r²SCAN", "starting_structure": "a calculated one from the Alexandria database"}, "values": {"r²SCAN_gap_without_the_coupling_eV": 4.29, "r²SCAN_gap_with_the_coupling_eV": 4.3, "valence_top_at": "X", "conduction_bottom_at": "Γ", "valence_spin_splitting_meV": 0, "valence_spin_splitting_coefficient_α_eV_Å": 0, "conduction_spin_splitting_meV": 0, "conduction_spin_splitting_coefficient_α_eV_Å": 0}, "ground_state": {"method": "r²SCAN", "program": "dft", "energy_above_hull_meV_per_atom": 32, "magnetic_order": "none"}, "notes_on_the_results": {"notes": ["Without the coupling, the conduction edge at Γ has three levels within 271 meV. With it, the second pair of levels there lies 99 meV higher than the first, and the third 257 meV higher. The closest fit to one threefold level has a split-off energy of under 1 meV. That doesn't count as a value, since they may be unrelated f levels of Ac.", "Without the coupling, the valence edge isn't a threefold level that lies clear of the other bands, so it gets no split-off energy.", "The remaining notes are on the crystal's structure and ground state.", "The crystal lies 32 meV per atom above another structure of this formula, one from our own calculations in space group Fm-3m."]}, "run_times": {"this_property": ["r²SCAN+SOC single point with band energies (10 atoms, 72 k-points, with a search for the band edges over many further k-points): 87 s on 16 vCPUs (Intel Xeon)."]}}